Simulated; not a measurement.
{"formula": "CsCaPuBr6", "space_group": "P-31c", "property": "relaxed structure and formation energy", "method": {"name": "r²SCAN+rVV10", "program": "dft", "known_error": "On compounds of Pa to Cm in our tests, with or without rVV10, it missed over 50 measured formation enthalpies by 0.07 to 0.08 eV per atom and 147 volumes by 2.2% on average."}, "notes": ["A learned potential took the relaxation's first steps, and DFT finished it. No distortion of lower symmetry was looked for, except any that an order of spins or orbitals brings, so the crystal may be unstable against one.", "The values with spin–orbit coupling rest on a further run, with no atom moved and the spins started along c. All the others leave it out. With Pa to Cm we haven't tested the coupling's effect on the formation energy against measurement, and it can differ much between functionals and between programs.", "The hull is built from a list of measured and predicted phases of these elements, in the same method. Most of those were relaxed by a learned potential and then loosely by DFT, which in a few left the potential's cell as it was.", "In our tests the cohesive energies of Th to Cm missed by up to 1 eV per atom.", "The density takes Pu's mass number as 244.", "The formation energy is relative to bcc Cs, fcc Ca, distorted δ-Pu (not its usual form, antiferromagnetic in r²SCAN+rVV10, unlike the real metal) and solid Br₂.", "Our list of phases has no other structure of this formula, so none was compared.", "A partly filled 5f shell has several states in r²SCAN, and a calculation can end in one that is up to 0.1 eV per atom above the lowest, with another gap and another ranking of the magnetic orders.", "The moments on plutonium are the spins alone, without the orbital moment, which opposes the spin and is usually as large or larger. The real moments on plutonium, and their order, may be quite different, or they may vanish. With five 5f electrons plutonium's real moment is about 1 μB at most, and with six it is zero, so a larger spin here doesn't mean a larger real moment.", "Plutonium has no stable isotope, so this crystal is radioactive.", "With spin–orbit coupling a gap in r²SCAN+rVV10 is usually too narrow, so it needn't be nearer the real one than the gap without.", "r²SCAN+rVV10 can choose the wrong magnetic order, or give one to a crystal that really has none."], "caution": "Some of these results are doubtful; see the notes after them.", "values": {"formation_energy_eV_per_atom": -2.073, "energy_above_hull_meV_per_atom": 47, "cohesive_energy_eV_per_atom": 3.81, "band_gap_eV": 1.09, "gap_is_direct": true, "least_direct_gap_eV": 1.09, "density_g_per_cm3": 4.05, "volume_Å3_per_atom": 40.82, "magnetic_order": "ferromagnetic", "kind_of_order_is_decided_in_this_method": false, "net_moment_μB_per_formula_unit": 5.0, "formation_energy_with_spin_orbit_eV_per_atom": -2.058, "band_gap_with_spin_orbit_eV": 0.93, "dimensions_of_bonding": 3, "is_polar": false, "nearest_neighbours_Å": {"Pu–Br": 2.88, "Ca–Br": 2.89, "Cs–Br": 3.55}, "neighbours": {"Cs": "6 Br at 3.55 Å [CsBr₆ octahedron]", "Ca": "6 Br at 2.89 Å [CaBr₆ octahedron, angles 82 to 101°]", "Pu": "6 Br at 2.88 Å [PuBr₆ octahedron, angles 82 to 101°]", "Br": "1 Pu at 2.88 Å, 1 Ca at 2.89 Å and 1 Cs at 3.55 Å"}, "lowest_mixture_of_other_formulas": [{"formula": "CsPu2Br7", "space_group": "Pnma", "share_of_atoms": 0.556, "formation_energy_eV_per_atom": -1.999, "structure_is_by_analogy": true}, {"formula": "CsCaBr3", "space_group": "I4/mcm", "share_of_atoms": 0.278, "formation_energy_eV_per_atom": -2.256, "structure_is_by_analogy": true}, {"formula": "CaBr2", "space_group": "R-3m", "share_of_atoms": 0.167, "formation_energy_eV_per_atom": -2.298, "structure_is_from": "Alexandria"}], "energy_above_that_mixture_meV_per_atom": 47}, "structure": {"cell": {"a": 7.544, "c": 14.911}, "sites": [["Cs", "2b", 0, 0, 0], ["Ca", "2c", "1/3", "2/3", 0.25], ["Pu", "2d", "2/3", "1/3", 0.25], ["Br", "12i", 0.0007, 0.3851, 0.6376]], "relaxed_in": "r²SCAN+rVV10", "before_relaxation": {"source": "a calculated one from the Alexandria database", "space_group": "P-31c", "cell": {"a": 7.625, "c": 15.852}, "sites": [["Cs", "2b", 0, 0, 0], ["Ca", "2c", "1/3", "2/3", 0.25], ["Pu", "2d", "2/3", "1/3", 0.25], ["Br", "12i", 0.0027, 0.3782, 0.646]]}}, "notes_on_the_results": {"notes": ["Through its 6 Br, Ca shares edges with 3 Pu. Through its 6 Br, Pu shares edges with 3 Ca. That count leaves out Cs.", "The CaBr₂ in the mixture lies 7 meV per atom below a measured form, which is in space group Pnnm (COD 4031227).", "The magnetic order is undecided, since the lowest states are too close to rank with confidence.", "A distortion to a lower symmetry strains the crystal by up to 0.7% and shifts atoms by up to 0.04 Å, which is averaged out in the structure that is given.", "The band gap is direct, at M. Both edges of the gap belong to the majority spin. r²SCAN puts the filled 5f levels of plutonium too high and the empty ones too low, so the real gap may be much wider than r²SCAN's, as it was by 1.5 to 2 eV in our tests of three dioxides."]}, "run_times": {"relaxation_and_ground_state": ["The learned potential PET-OMat, first guess at the structure, which DFT may not use (18 atoms): 7 s on 4 vCPUs (AMD EPYC).", "r²SCAN+rVV10 single point (18 atoms, 18 k-points, spin-polarised): 2.6 min on 4 vCPUs (Intel Xeon).", "r²SCAN+rVV10 single point, 13 runs (spin-polarised): from 37 s (18 atoms, 32 k-points, light settings) to 14 min (36 atoms, 16 k-points, light settings) on 16 vCPUs, summing to 52 min.", "r²SCAN+rVV10 relaxation, 7 runs (spin-polarised): from 2.6 min (18 atoms, 75 k-points, 2 steps) to 28 min (36 atoms, 36 k-points, 2 steps) on 16 vCPUs (Intel Xeon), summing to 91 min.", "r²SCAN+rVV10 relaxation (36 atoms, 9 k-points, spin-polarised, 12 steps): 27 min on 32 vCPUs (Intel Xeon).", "r²SCAN+rVV10 relaxation, with its SCF unconverged (36 atoms, 9 k-points, spin-polarised, 3 steps): 18 min on 16 vCPUs (Intel Xeon).", "r²SCAN+rVV10 single point with band energies, 3 runs (18 atoms, spin-polarised): from 1.8 min (12 k-points, bands at 14 k-points) to 5.3 min (60 k-points, bands at 72 k-points) on 16 vCPUs (Intel Xeon), summing to 12 min.", "r²SCAN+rVV10+SOC single point with band energies, 2 runs (18 atoms, 12 k-points): 12 min (bands at 14 k-points) and 25 min (with a search for the band edges over many further k-points) on 16 vCPUs (Intel Xeon).", "Together these used 71 vCPU-hours."]}}